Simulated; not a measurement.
{"formula": "MnS", "space_group": "Fm-3m", "property": "relaxed structure and ground state", "method": {"name": "r²SCAN+D4", "program": "dft", "in_general": "The crystal is relaxed with density functional theory in a plane-wave PAW code, using r²SCAN+D4, with spin. That is r²SCAN, a meta-GGA functional, with the D4 correction for dispersion forces. DFT starts from a learned potential's guess (PET-MAD or PET-OMat) where that lies near the starting structure, and from the starting structure too where the guess goes far. A few collinear magnetic orders are tried wherever a moment survives, and the relaxation keeps the starting symmetry unless such an order lowers it. All this is at 0 K, for perfectly ordered crystals, without zero-point energy, spin–orbit coupling or a Hubbard U. D4 adds an attraction between pairs of atoms, whose strength goes by their elements, their numbers of neighbours and their estimated charges, and a term for triples. For many elements the pairs' strength can change abruptly with the number of neighbours, which put steps of up to 40 meV per atom in the energies of their measured crystals as we scaled the cells. Such steps turned up with Be, Na, Mg, K, Ca, Cr, Mn, Fe, Co, Ni, Rb, Sr, Tc, Ru, Pd, In, Sn, Cs, Ba, Eu, Re, Os, Tl and Pb, though seldom with some of them. Smaller ones, of up to about 7 meV per atom, also turned up with some of the other elements, most often Mo and W."}, "notes": ["The dispersion term of r²SCAN+D4 can change abruptly with an atom's number of neighbours. As we scaled measured crystals' cells, this put steps of up to 36 meV per atom in the energies of some with Mn. We didn't check this crystal or its elements' references for such a step. One could make its cell and energy wrong."], "values": {"volume_Å3_per_atom": 17.01, "density_g_per_cm3": 4.25, "formation_energy_eV_per_atom": -1.127, "band_gap_eV": 1.65, "least_direct_gap_eV": 2.1, "magnetic_order": "antiferromagnetic", "net_spin_moment_μB_per_formula_unit": 0.0, "largest_atomic_spin_moment_μB": 4.29}, "structure": {"cell": {"a": 5.144}, "sites": [["Mn", "4a", 0, 0, 0], ["S", "4b", 0.5, 0.5, 0.5]], "relaxed_in": "r²SCAN+D4", "starting_structure": "a measured one from the Crystallography Open Database", "before_relaxation": {"space_group": "Fm-3m", "cell": {"a": 5.224}, "sites": [["Mn", "4a", 0, 0, 0], ["S", "4b", 0.5, 0.5, 0.5]]}}, "measured": ["Measured at an unlisted temperature: a = 5.224 Å (Wyckoff, Crystal Structures, volume 1, 1963; COD 9008675). The relaxed volume is 4.5% smaller."], "notes_on_the_results": {"notes": ["Relaxed MnS: space group Fm-3m, 2 atoms in the primitive cell, 17.01 Å³ per atom, 4.25 g/cm³", "Neighbours: Mn has 6 S at 2.57 Å [MnS₆ octahedron]. S has 6 Mn at 2.57 Å. The shortest Mn–Mn distance is 3.64 Å.", "DFT ends in this structure both from the starting structure and from a learned potential's guess.", "Formation energy: −1.127 eV per atom, from antiferromagnetic δ-Mn (space group Im-3m, not its usual form) and orthorhombic S₈ (space group Fddd).", "Magnetism: antiferromagnetic, with no net moment. Spins are opposed in half of the Mn–Mn pairs at 3.64 Å and in all at 5.14 Å. The spins form alternating (111) layers, 3.0 Å apart. The pairs that S bridges at over 140° are Mn–S–Mn at 5.14 Å (180°), all opposed. The moments within atomic spheres, whose radii are about 0.4 of each atom's shortest bond and so grow with it, are Mn ±4.29 μB.", "This is the lowest state found from five collinear starts. On the structure relaxed from parallel spins, rougher runs with fewer k-points give the states these energies in meV per Mn, by the share of Mn–Mn pairs that are opposed: this order (half at 3.67 Å and all at 5.20 Å), −116; 1/4 at 3.67 Å and half at 5.20 Å, −75; 2/3 at 3.67 Å and 1/3 at 5.20 Å, −70; 2/3 at 3.67 Å and none at 5.20 Å, −31; parallel, 0. With each relaxed and with the full k-points, this state lies 124 meV per Mn below parallel spins. In the list, the state at 0 is a metal.", "This order strains the crystal by up to 0.4%, which is averaged out in the structure above.", "Band gap (r²SCAN+D4): 1.65 eV, indirect. The least direct gap is 2.10 eV. That is in the zone of the magnetic cell, which is twice as large as the crystal's primitive cell and folds its bands."]}, "run_times": {"this_calculation": ["r²SCAN+D4 single point, 9 runs (spin-polarised): from 2 s (2 atoms, 6×6×6 k-mesh) to 19 s (8 atoms, 432 k-points, light settings) on 4 vCPUs, summing to 77 s.", "r²SCAN+D4 relaxation, 4 runs (spin-polarised): from 6 s (2 atoms, 1,024 k-points, 3 steps) to 40 s (2 atoms, 14×14×14 k-mesh, 8 steps) on 4 vCPUs, summing to 89 s.", "r²SCAN+D4 single point with band energies, 2 runs (4 atoms, 500 k-points, spin-polarised): 6 s (bands at 8 k-points) and 8 s (bands at 99 k-points) on 4 vCPUs (AMD EPYC).", "Together these used 12 vCPU-minutes."]}}